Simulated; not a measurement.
{"formula": "Y2NiRu", "space_group": "Amm2", "property": "Bader charges", "method": {"name": "r²SCAN, with Bader's analysis of the density", "program": "our DFT code", "known_error": "In our tests on over 100 crystals, our DFT code's and VASP's mean charges of an element differed by 0.01 e in the median, and by about 0.3 e at most, in perchlorates, where our DFT code's match a calculation with all the electrons."}, "notes": ["A Bader charge is not an oxidation state: in a salt it's usually smaller, and in an alloy it also counts how the atoms share the space.", "Our own script averages the atoms' charges, and gives any maximum of the density on a bond between two like atoms of a non-metal or metalloid to those atoms.", "Electrons between the atoms, as in an electride, count as an atom's unless the density has a maximum there."], "values": {"mean_charges_e": {"Y": 1.53, "Ni": -1.27, "Ru": -1.79}, "mean_basin_volumes_Å3": {"Y": 16.7, "Ni": 22.2, "Ru": 28.2}}, "structure": {"cell": {"a": 3.988, "b": 4.042, "c": 10.398}, "sites": [["Y", "2a", 0, 0, 0], ["Y", "2b", 0.5, 0, 0.2881], ["Ni", "2a", 0, 0, 0.7107], ["Ru", "2b", 0.5, 0, 0.5818]], "relaxed_in": "r²SCAN", "starting_structure": "a calculated one from the Alexandria database"}, "ground_state": {"method": "r²SCAN", "program": "our DFT code", "energy_above_hull_meV_per_atom": 31, "magnetic_order": "none"}, "notes_on_the_results": {"notes": ["The remaining notes are on the crystal's structure and ground state.", "The crystal lies 31 meV per atom above another structure of this formula, one from OQMD in space group P4/mmm."]}, "run_times": {"this_property": ["Our DFT code, r²SCAN single point with Bader charges (4 atoms, 2,600 k-points): 65 s on 4 vCPUs (Intel Xeon)."]}}